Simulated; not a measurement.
{"material": "amorphous Ge₄₅Te₅₅", "family": "selector and phase-change alloys", "design": {"base": "Ge", "second": "Te", "second_percent": 55, "third": null, "third_percent": 0, "fourth": null, "fourth_percent": 0}, "nominal_atomic_percent": {"Ge": 45.0, "Te": 55.0}, "method": "One cell of this glass, which learned potentials quenched from the melt and DFT then relaxed. One cell's values scatter about the glass's. The melts were cooled under a load, which was chosen to bring six trial glasses near their measured densities. So fast a quench leaves more disorder than a real glass has, and the composition may really crystallise or unmix. VASP then calculated the cells in r²SCAN+rVV10 at one k-point, without spin. A cell counts as relaxed if no force is over 0.15 eV/Å. A learned potential proposes how the ions follow a strain or a field, and directions in which it slides are pinned. That can leave one cell's modulus a fifth too high. The moduli are Voigt's averages, an upper bound. Neighbours are counted within 0.4 Å of the sum of their covalent radii but not across four-membered rings, and their means are over the atoms. The mean bond length averages each kind of bond's median. The formation energy is from the elements' crystals and molecules, whose runs had their own cutoff and k-meshes, with no correction. The electrons' responses are plain r²SCAN's. The spectrum is of independent electrons on a finer mesh, with the empty bands raised by HSE06's shift. Tauc's line is fitted where α is 100,000 to 400,000 per cm. The index is at 1550 nm, from that spectrum alone. The index leaves out the defects' absorption, below the Tauc gap or under 0.25 eV in r²SCAN. A nearly gapless cell's index can be a fifth from the others'.", "check_against_measurements": {"summary": "Against measurements on chalcogenide films and glasses, this method's mean error, and its root-mean-square error in a change, were: density 3% low and 4% (32 cases, and 1 with no value); Young's modulus 14% low and 20% (32 cases); index 7% high and 11% (18 cases); dielectric constant κ 4% high and 24% (8 cases, and 2 with no value); Tauc gap 22% low and 29% (27 cases). Over amorphous materials of all sorts, they were 1% high and 2% for 50 bond lengths, and 1% high and 13% for 53 coordination numbers. Between like materials the Tauc gap did no better than predicting no change. There were too few cases to judge dielectric constant κ. No formation energy or thermal conductivity was compared.", "properties": {"density": {"bar": "met", "least_change_taken_as_resolved": "10%"}, "Young's modulus": {"bar": "missed, with an error in a change of 20%, against a bar of 13% and 44% for predicting no change", "least_change_taken_as_resolved": "22%"}, "refractive index": {"bar": "missed, with an error in a change of 11%, against a bar of 3.5% and 22% for predicting no change", "least_change_taken_as_resolved": "13%"}, "mean bond length": {"bar": "missed, with an error in a change of 2.7% among films, against a bar of 2% and 22% for predicting no change", "least_change_taken_as_resolved": "4%"}, "mean coordination number": {"bar": "missed, with an error in a change of 13% (15% among films), against a bar of 10% and 69% for predicting no change", "least_change_taken_as_resolved": "17%"}}, "failed": {"Tauc gap, between like materials": "an error in a change of 29%, against a bar of 9% and 24% for predicting no change"}}, "atoms_in_the_cell": {"Ge": 45, "Te": 55}, "density_g_per_cm3": 5.513, "youngs_modulus_gpa": 25.762, "mean_coordination": 2.98, "mean_bond_length_angstrom": 2.747, "formation_energy_ev_per_atom": 0.064, "bulk_modulus_gpa": 19.288, "shear_modulus_gpa": 10.084, "failures": [], "structure_from_the_learned_potential": {"cubic_cell_side_angstrom": 14.494, "positions_angstrom": {"Ge": [[3.465, 10.597, 9.195], [6.314, 4.57, 0.259], [10.66, 7.173, 8.585], [0.112, 14.041, 12.202], [6.261, 4.607, 7.202], [8.229, 4.508, 3.963], [6.419, 1.218, 12.228], [12.516, 0.013, 1.661], [4.406, 7.068, 13.134], [3.325, 12.206, 5.724], [11.708, 6.312, 1.624], [10.454, 5.409, 12.185], [8.921, 12.701, 6.405], [14.467, 11.606, 9.588], [4.219, 0.897, 8.917], [13.869, 3.453, 6.555], [8.971, 12.383, 2.623], [11.406, 13.727, 10.324], [5.446, 12.566, 2.597], [12.616, 5.558, 8.971], [2.46, 9.191, 3.397], [11.118, 9.688, 8.731], [11.355, 1.736, 13.527], [13.523, 9.323, 1.142], [6.542, 1.206, 5.18], [11.266, 3.23, 2.717], [6.341, 12.369, 10.158], [2.757, 0.681, 0.967], [0.12, 8.915, 6.483], [8.396, 7.594, 14.261], [4.362, 4.577, 3.822], [2.858, 4.234, 8.026], [1.488, 6.636, 0.512], [8.671, 12.544, 0.044], [5.519, 11.081, 5.717], [7.876, 8.769, 10.576], [11.099, 9.515, 4.625], [6.382, 10.415, 11.874], [11.458, 2.293, 10.98], [4.383, 4.158, 11.145], [11.448, 10.626, 0.437], [7.822, 8.328, 6.656], [0.6, 5.655, 2.956], [8.523, 0.774, 8.815], [0.293, 1.463, 3.826]], "Te": [[8.945, 0.014, 4.205], [11.628, 12.001, 2.751], [12.95, 4.668, 11.522], [1.722, 9.511, 0.85], [1.933, 3.273, 2.694], [8.493, 13.683, 11.144], [1.1, 10.937, 4.827], [4.667, 6.622, 1.202], [6.505, 5.932, 12.158], [13.133, 2.829, 0.715], [2.147, 6.013, 12.414], [12.127, 1.127, 4.234], [0.685, 13.818, 2.33], [4.48, 14.027, 11.297], [10.319, 7.157, 5.958], [6.319, 2.92, 2.756], [4.552, 2.826, 13.678], [4.27, 2.974, 6.124], [4.004, 9.37, 11.956], [6.604, 14.315, 0.308], [3.893, 14.207, 4.126], [1.472, 1.476, 13.203], [12.293, 13.686, 13.406], [9.792, 4.932, 0.145], [4.983, 9.871, 3.325], [2.286, 6.902, 4.681], [1.201, 11.722, 12.03], [13.418, 8.311, 3.544], [10.878, 14.209, 7.711], [8.642, 10.519, 8.572], [0.606, 5.517, 7.655], [7.906, 6.679, 8.862], [10.065, 8.119, 12.069], [7.12, 10.217, 14.377], [2.248, 2.585, 9.956], [6.415, 6.356, 4.938], [8.308, 10.53, 4.444], [4.259, 6.143, 8.984], [10.124, 8.534, 1.707], [13.349, 7.193, 14.097], [1.144, 9.103, 9.049], [9.128, 3.726, 10.772], [11.677, 3.318, 7.947], [8.423, 3.0, 6.259], [9.6, 1.1, 0.889], [6.184, 2.719, 9.641], [13.957, 0.238, 9.806], [12.448, 10.786, 6.752], [6.608, 13.815, 7.401], [2.446, 12.931, 8.047], [4.866, 9.144, 7.346], [0.819, 1.29, 6.407], [4.141, 12.787, 0.226], [12.981, 4.771, 4.465], [11.999, 10.979, 10.819]]}}, "structure_relaxed_by_dft": {"cubic_cell_side_angstrom": 14.579, "positions_angstrom": {"Ge": [[3.497, 10.21, 8.895], [6.123, 4.576, 0.444], [10.885, 7.304, 8.665], [0.067, 14.034, 12.324], [6.397, 4.724, 7.119], [8.182, 4.689, 3.732], [6.508, 1.406, 12.182], [12.631, 14.48, 1.616], [4.455, 7.778, 13.378], [3.552, 12.192, 5.714], [11.374, 6.188, 1.816], [10.606, 5.352, 12.407], [8.999, 12.884, 6.477], [0.104, 11.616, 9.766], [4.212, 1.194, 9.068], [13.909, 3.435, 6.559], [8.838, 12.497, 2.629], [11.622, 13.916, 10.294], [5.482, 12.675, 2.548], [12.868, 5.653, 9.206], [2.45, 9.052, 3.393], [11.192, 9.84, 8.733], [11.299, 1.659, 13.526], [13.493, 9.099, 1.186], [6.623, 1.32, 5.222], [11.115, 2.988, 2.633], [6.563, 12.752, 10.069], [2.769, 0.637, 0.994], [0.131, 8.889, 6.557], [8.315, 7.532, 14.505], [4.301, 4.881, 3.817], [2.928, 4.382, 8.2], [1.774, 6.27, 0.558], [8.557, 12.46, 14.576], [5.562, 10.719, 5.481], [7.689, 8.2, 11.104], [11.259, 9.692, 4.664], [6.82, 10.593, 11.61], [11.629, 2.239, 11.003], [4.147, 4.465, 11.45], [11.389, 10.5, 0.532], [8.109, 8.561, 6.786], [0.46, 5.71, 3.02], [8.603, 1.088, 8.821], [0.295, 1.457, 3.781]], "Te": [[8.907, 0.152, 4.06], [11.547, 12.023, 2.769], [13.103, 4.546, 11.749], [1.635, 9.131, 0.846], [1.855, 3.337, 2.624], [8.646, 14.092, 11.156], [1.251, 10.91, 4.893], [4.518, 6.569, 1.393], [6.497, 6.184, 12.421], [13.064, 2.652, 0.694], [2.302, 6.424, 12.418], [12.25, 1.036, 4.216], [0.716, 13.831, 2.322], [4.573, 14.234, 11.318], [10.507, 7.301, 6.016], [6.264, 3.013, 2.703], [4.453, 2.867, 13.764], [4.251, 3.216, 6.183], [4.257, 9.855, 11.418], [6.592, 14.391, 0.205], [3.972, 14.294, 4.237], [1.389, 1.417, 13.351], [12.25, 13.677, 13.412], [9.572, 4.856, 0.189], [4.926, 9.879, 3.056], [2.219, 6.846, 4.883], [1.205, 11.734, 12.277], [13.482, 8.382, 3.704], [10.982, 14.356, 7.719], [8.758, 10.76, 8.498], [0.688, 5.538, 7.514], [8.204, 6.759, 8.91], [10.087, 8.033, 12.345], [6.926, 10.214, 14.285], [2.206, 2.829, 10.224], [6.402, 6.501, 4.868], [8.222, 10.618, 4.529], [4.259, 6.353, 9.243], [9.978, 8.566, 1.942], [13.182, 6.841, 14.488], [1.157, 8.97, 9.152], [9.376, 3.778, 10.764], [11.781, 3.482, 8.097], [8.511, 3.22, 6.035], [9.602, 1.023, 0.886], [6.207, 2.879, 9.723], [14.254, 0.087, 9.827], [12.663, 10.88, 6.796], [6.699, 14.142, 7.457], [3.005, 12.726, 8.208], [4.996, 8.783, 7.211], [0.881, 1.297, 6.364], [4.145, 12.859, 0.168], [12.927, 4.684, 4.447], [12.161, 11.03, 10.835]]}}, "run_times": ["melt and quench on a learned NEP in LAMMPS, and an anneal on PET-MAD-S 1.6, 6 runs (100 atoms): 1,172 to 1,862 s each on 4 vCPUs (AMD EPYC).", "r²SCAN+rVV10 relaxation in VASP, 6 runs (100 atoms): 394 to 1,189 s each on 16 vCPUs (AMD EPYC, Intel Xeon).", "a step, with no result, 4 runs: 51 to 94 s each on 16 vCPUs (AMD EPYC, Intel Xeon).", "r²SCAN+rVV10 elastic constants in VASP, 6 runs (100 atoms): 526 to 1,320 s each on 16 vCPUs (AMD EPYC, Intel Xeon).", "HSE06 levels in VASP, 4 runs (100 atoms): 149 to 230 s each on 16 vCPUs (AMD EPYC, Intel Xeon).", "r²SCAN optical spectrum in VASP, 4 runs (100 atoms): 399 to 765 s each on 16 vCPUs (AMD EPYC, Intel Xeon)."]}